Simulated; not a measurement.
{"formula": "Gd2Cu2In", "space_group": "P4/mbm", "property": "surface energy and work function", "of": {"face": "(1 1 0)", "termination": "half a plane of In, with Gd at 0.81 Å beneath it as cut"}, "method": {"name": "r²SCAN on a slab", "program": "dft", "known_error": "In our r²SCAN tests on four faces of Fe and Ni, work functions were 0.25 to 1.0 eV too low, and Fe's mean surface energy matched measurement; other magnets' are untested."}, "notes": ["The slab was started in the crystal's magnetic order, and no other was tried at the face.", "The surface stress is rough: in our test on one face of a metal, it went from 0.8 to 1.9 N/m with the mesh and the thickness.", "The moments are sizes, for each element's outermost atoms, however deep those lie. Each is within a sphere whose radius is about 0.4 of its atom's shortest bond, so a change in that bond at the face changes the value by that alone.", "The cut leaves half of one plane on each side, and a face that ends in a whole plane can have very different values.", "The cut breaks 19.6 Gd–In (3.37 Å), 9.8 Cu–In (2.99 Å) and 9.8 Gd–Cu (2.92 Å) bonds per nm², for the two new faces together.", "The slab is bare and stoichiometric. A learned potential (PET-OMat, with Tb for Gd) chose its cut and starting positions, from which r²SCAN relaxed it. A reconstruction may have been missed, and no other thickness was tried.", "The remaining notes are on the crystal's structure and ground state.", "r²SCAN can choose the wrong magnetic order in a metal."], "structure": {"cell": {"a": 7.494, "c": 3.845}, "sites": [["Gd", "4g", 0.1738, 0.6738, 0], ["Cu", "4h", 0.3809, 0.8809, 0.5], ["In", "2b", 0, 0, 0.5]], "relaxed_in": "r²SCAN", "starting_structure": "a calculated one from the Open Quantum Materials Database", "slab": {"atoms": 20, "thickness_A": 10.6, "surface_cell": {"a": 3.85, "b": 10.6, "gamma": 90.0}}}, "values": {"surface_energy_J_per_m2": 1.33, "work_function_eV": 3.74, "tensile_surface_stress_averaged_over_directions_N_per_m": 0.7, "outer_atoms_move_out_from_slab_middle_A": {"In": -0.22}, "moment_within_spheres_of_topmost_atoms_μB": {"Gd": 7.23}, "their_moment_within_spheres_in_the_crystal_μB": {"Gd": 7.17}}, "ground_state": {"method": "r²SCAN", "program": "dft", "energy_above_hull_meV_per_atom": 0, "magnetic_order": "ferromagnetic"}, "notes_on_the_results": {"notes": ["Another cut of this face gives 1.27 J/m², as the mean of its two sides.", "Another cut of this face gives 1.32 J/m², as the mean of its two sides."]}, "run_times": {"this_property": ["The learned potential PET-OMat, first guess at the structure, which DFT may not use (10 atoms): 11 s on 4 vCPUs (AMD EPYC).", "The learned potential PET-OMat, screening and relaxations of candidate slabs, 3 runs (at most 96 atoms): from 42 s (1 face) to 3.3 min (11 faces) on 16 vCPUs (AMD EPYC), summing to 5.2 min.", "r²SCAN relaxation in a fixed cell, 5 runs (spin-polarised, cell with vacuum): from 73 s (20 atoms, 40 k-points, 4 steps) to 5.5 min (40 atoms, 20 k-points, 6 steps) on 16 vCPUs, summing to 15 min.", "r²SCAN single point, 9 runs (spin-polarised): from 41 s (10 atoms, 1,170 k-points) to 3.6 min (40 atoms, 48 k-points, cell with vacuum) on 16 vCPUs, summing to 18 min.", "Together these used 10 vCPU-hours.", "These runs were for 5 cuts of its faces together."]}}